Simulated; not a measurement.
{"formula": "NaMgIrO4", "space_group": "Imma", "property": "Bader charges", "method": {"name": "r²SCAN, with Bader's analysis of the density", "program": "our DFT code", "known_error": "In our tests on over 100 crystals, our DFT code's and VASP's mean charges of an element differed by 0.01 e in the median, and by about 0.3 e at most, in perchlorates, where our DFT code's match a calculation with all the electrons."}, "notes": ["Sites are numbered by element in the order of the structure's list, and are given only where an element's atoms differ by 0.05 e or more.", "A Bader charge is not an oxidation state: in a salt it's usually smaller, and in an alloy it also counts how the atoms share the space.", "Our own script averages the atoms' charges, and gives any maximum of the density on a bond between two like atoms of a non-metal or metalloid to those atoms.", "The values leave out spin–orbit coupling.", "The remaining notes are on the crystal's structure and ground state.", "With spin–orbit coupling a gap in r²SCAN is usually too narrow, so it needn't be nearer the real one than the gap without.", "The magnetic orders were compared without spin–orbit coupling, which is strong on Ir, and can change which is lowest.", "r²SCAN can choose the wrong magnetic order, or give one to a crystal that really has none."], "caution": "The crystal's structure or ground state is in some doubt; see the notes after the results.", "values": {"mean_charges_e": {"Na": 0.88, "Mg": 1.76, "Ir": 2.0, "O": -1.16}, "charges_of_unlike_sites_e": {"O1": -1.21, "O2": -1.11}, "mean_basin_volumes_Å3": {"Na": 8.7, "Mg": 4.8, "Ir": 12.2, "O": 14.8}}, "structure": {"cell": {"a": 6.297, "b": 6.316, "c": 8.53}, "sites": [["Na", "4e", 0, 0.25, 0.6331], ["Mg", "4c", 0.25, 0.25, 0.25], ["Ir", "4a", 0, 0, 0], ["O", "8h", 0, 0.035, 0.2221], ["O", "8i", 0.2009, 0.25, 0.003]], "relaxed_in": "r²SCAN", "starting_structure": "a calculated one from the Alexandria database"}, "ground_state": {"method": "r²SCAN", "program": "our DFT code", "energy_above_hull_meV_per_atom": 30, "magnetic_order": "antiferromagnetic"}, "notes_on_the_results": {"notes": ["The remaining notes are on the crystal's structure and ground state.", "Without a U, the gap in r²SCAN of a compound with moments on an open d shell can be several times too narrow.", "By the formula's charges, its Ir has four 5d electrons, and in an octahedron spin–orbit coupling usually leaves such an ion with no moment (J = 0). So the real crystal may well have no moments on Ir, and no order of them. In our tests K₂OsBr₆ and Ba₂YIrO₆ kept their moments even with the coupling, though both are really non-magnetic (Warzanowski et al., doi:10.1103/PhysRevB.108.125120, 2023; and Hammerath et al., arXiv:1707.06027, 2017)."]}, "run_times": {"this_property": ["Our DFT code, r²SCAN single point with Bader charges (28 atoms, 108 k-points, spin-polarised): 27 s on 16 vCPUs (Intel Xeon)."]}}